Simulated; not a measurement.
{"formula": "LiBiPd2O4", "space_group": "P4/nmm", "property": "relaxed structure and formation energy", "method": {"name": "r²SCAN", "program": "dft", "known_error": "On oxides and halides in our tests, it missed measured formation enthalpies by 0.07 eV per atom and volumes by 1% on average. Its competing phases and elements may have used any of our builds. Put on one zero, their energies agreed within 0.13 meV per atom in nine of ten, but about one magnetic run in fifty ended in another state."}, "notes": ["A learned potential took the relaxation's first steps, and DFT finished it. No distortion of lower symmetry was looked for, except any that an order of spins or orbitals brings, so the crystal may be unstable against one.", "The values with spin–orbit coupling rest on a further run, with no atom moved. All the others leave it out. In our tests on four compounds of Pb, formation energies lay 0.12 eV per atom below measured enthalpies on average without the coupling, and 0.03 below with it.", "The hull is built from a list of measured and predicted phases of these elements, in the same method. Most of those were relaxed by a learned potential and then loosely by DFT, which in a few left the potential's cell as it was.", "In our tests the cohesive energies of 22 transition metals missed by 0.4 eV per atom on average, and a compound carries its elements' errors in proportion.", "Without spin–orbit coupling, which lowers free atoms of Tl, Pb, Bi and Po, the cohesive energy is too high.", "Our list of phases has no other structure of this formula, so none was compared."], "caution": "Some of these results are doubtful; see the notes after them.", "values": {"formation_energy_eV_per_atom": -1.148, "energy_above_hull_meV_per_atom": 0, "cohesive_energy_eV_per_atom": 4.08, "band_gap_eV": 0.6, "gap_is_direct": false, "least_direct_gap_eV": 1.14, "density_g_per_cm3": 7.86, "volume_Å3_per_atom": 13.01, "magnetic_order": "none", "formation_energy_with_spin_orbit_eV_per_atom": -1.104, "band_gap_with_spin_orbit_eV": 0.6, "least_direct_gap_with_spin_orbit_eV": 1.14, "dimensions_of_bonding": 3, "is_polar": false, "nearest_neighbours_Å": {"Li–O": 1.94, "Pd–O": 2.02, "Bi–O": 2.23}, "neighbours": {"Li": "4 O at 1.94 Å [LiO₄ tetrahedron]", "Bi": "4 O at 2.23 Å [BiO₄, all to one side, with angles of 74 and 116°]", "Pd": "4 O at 2.02 Å [PdO₄ square, angles 83 to 97°]", "O": "1 Li at 1.94 Å, 2 Pd at 2.02 Å and 1 Bi at 2.23 Å"}, "shortest_distances_of_other_pairs_Å": {"Bi–Pd": 3.24, "Li–Pd": 3.27, "Pd–Pd": 3.45, "Li–Bi": 3.45}, "lowest_mixture_of_other_formulas": [{"formula": "LiPd3O4", "space_group": "P-43n", "share_of_atoms": 0.5, "formation_energy_eV_per_atom": -0.94, "structure_is_by_analogy": true}, {"formula": "LiBiO2", "space_group": "C2/c", "share_of_atoms": 0.25, "formation_energy_eV_per_atom": -1.602, "structure_is_from": "the Materials Project"}, {"formula": "Bi2PdO4", "space_group": "P4/ncc", "share_of_atoms": 0.219, "formation_energy_eV_per_atom": -1.1, "structure_is_from": "the Materials Project"}, {"formula": "Pd", "share_of_atoms": 0.031}], "energy_above_that_mixture_meV_per_atom": -38}, "measured": ["Measured at an unlisted temperature: a = 6.911 Å and c = 4.356 Å (Laligant et al., Journal of Solid State Chemistry, 1989; COD 1000075). The relaxed volume is the same. In the measured cell, the relaxed fractional coordinates put every atom within 0.07 Å of its measured place.", "Measured: volume 13.00 Å³/atom (diffraction)."], "structure": {"origin_choice": 2, "cell": {"a": 6.906, "c": 4.364}, "sites": [["Li", "2a", 0.75, 0.25, 0], ["Bi", "2c", 0.25, 0.25, -0.0103], ["Pd", "4e", 0, 0, 0.5], ["O", "8i", 0.25, 0.5239, 0.2622]], "relaxed_in": "r²SCAN", "before_relaxation": {"source": "a measured one from the Crystallography Open Database", "space_group": "P4/nmm", "origin_choice": 2, "cell": {"a": 6.911, "c": 4.356}, "sites": [["Li", "2a", 0.75, 0.25, 0], ["Bi", "2c", 0.25, 0.25, 0.0044], ["Pd", "4e", 0, 0, 0.5], ["O", "8i", 0.25, 0.5222, 0.265]]}}, "notes_on_the_results": {"notes": ["With a gap as narrow as this crystal's, r²SCAN can put the wrong valley lowest, as it does in Ge.", "Through its 4 O, Li shares corners with 4 Bi and 8 Pd. Through its 4 O, Bi shares edges with 4 Pd, and corners with 4 Li. Through its 4 O, Pd shares edges with 2 Bi, and corners with 4 Li and 4 Pd (Pd–O–Pd 117°).", "The formation energy is relative to bcc Li, rhombohedral Bi, fcc Pd (ferromagnetic in r²SCAN, unlike the real metal; the moments lower that metal by about 10 meV per Pd atom) and O₂ molecules.", "The relaxed crystal is itself among the listed phases, one from the Materials Project, and the Materials Project or the COD lists a sample in its space group.", "No moments survive from a start with parallel spins.", "The band gap is indirect, from Z to A. The least direct gap lies at A.", "In our tests on compounds of Rh, Ir, Pd, Pt or Au with oxygen or a halogen, so narrow a gap in r²SCAN was typically 45 to 65% narrower than HSE06's, which may itself be too wide."]}, "run_times": {"relaxation_and_ground_state": ["r²SCAN single point, 3 runs (16 atoms): from 10 s (54 k-points) to 14 s (48 k-points, spin-polarised) on 4 vCPUs (AMD EPYC), summing to 36 s.", "r²SCAN relaxation (16 atoms, 48 k-points, 6 steps): 13 s on 4 vCPUs (AMD EPYC).", "r²SCAN single point with band energies (16 atoms, 175 k-points, bands at 71 k-points): 8 s on 16 vCPUs (AMD EPYC).", "r²SCAN single point with band energies (16 atoms, 175 k-points, bands at 6 k-points): 15 s on 4 vCPUs (AMD EPYC).", "r²SCAN+SOC single point with band energies (16 atoms, 54 k-points, bands at 11 k-points): 10 s on 16 vCPUs (AMD EPYC).", "Together these used 9.1 vCPU-minutes."]}}